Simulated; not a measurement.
{"formula": "Ce2Rh3Ge5", "space_group": "Ibam", "property": "a calculation that gave no result", "of": {"calculation": "small strains"}, "method": {"name": "small strains, for the crystal as relaxed in r²SCAN", "program": "The DFT code for the ground state"}, "notes": ["The remaining notes are on the crystal's structure and ground state.", "r²SCAN leaves the 4f electron of trivalent Ce at the Fermi level, which can make an insulator a metal. A partly filled 4f shell has several states in r²SCAN, and a calculation can end in one that is up to 0.1 eV per atom above the lowest.", "r²SCAN can give a metal moments that are too large, or that the real one lacks, and can choose the wrong order."], "caution": "The crystal's structure or ground state is in some doubt; see the notes after the results.", "structure": {"cell": {"a": 10.117, "b": 12.013, "c": 6.058}, "sites": [["Ce", "8j", 0.231, 0.3671, 0], ["Rh", "4a", 0, 0, 0.25], ["Rh", "8j", 0.1077, 0.6409, 0], ["Ge", "4b", 0.5, 0, 0.25], ["Ge", "8g", 0, 0.2235, 0.25], ["Ge", "8j", 0.158, 0.1002, 0]], "relaxed_in": "r²SCAN", "starting_structure": "a calculated one from the Materials Project"}, "ground_state": {"method": "r²SCAN", "program": "dft", "energy_above_hull_meV_per_atom": 0, "magnetic_order": "ferrimagnetic", "kind_of_order_is_decided_in_this_method": false}, "notes_on_the_results": {"notes": ["A strained cell's calculation didn't finish.", "The remaining notes are on the crystal's structure and ground state.", "The magnetic order is undecided, since the lowest states are too close to rank with confidence."]}, "run_times": {"this_calculation": ["r²SCAN relaxation in a fixed cell for the elastic constants, with its SCF unconverged, 5 runs (20 atoms, 9×9×9 k-mesh, spin-polarised): 73 min to 3.1 h each on 16 vCPUs (Intel Xeon), summing to 9.2 h.", "r²SCAN relaxation in a fixed cell for the elastic constants (20 atoms, 9×9×9 k-mesh, spin-polarised, 5 steps): 86 min on 16 vCPUs (AMD EPYC).", "r²SCAN relaxation in a fixed cell for the elastic constants, unfinished (20 atoms, 9×9×9 k-mesh, spin-polarised): 5.3 h on 16 vCPUs (Intel Xeon).", "Together these used 255 vCPU-hours."]}}